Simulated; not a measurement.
{"formula": "TiVO4", "space_group": "Cm", "property": "surface energy and band edges", "of": {"face": "(0 1 0)", "termination": "TiVO4, with TiVO4 at 1.91 Å beneath it as cut"}, "method": {"name": "r²SCAN+U (U = 1.4 eV on Ti and 1 eV on V) on a slab, with HSE06 for the band edges that are marked so", "program": "dft", "known_error": "Magnets with a gap are untested, and on ten faces of other crystals ionisation energies were on average 0.8 eV too low in r²SCAN and 0.4 eV off in HSE06, and up to 1.7 and 1.1 too low. No slab in those tests had a U."}, "notes": ["The slab was started in the crystal's magnetic order, and no other was tried at the face.", "The band edges are the crystal's own, and leave out the face's states in the gap.", "The moments are sizes, for each element's outermost atoms, however deep those lie. Each is within a sphere whose radius is about 0.4 of its atom's shortest bond, so a change in that bond at the face changes the value by that alone.", "The cut breaks 5.7 Ti–O (1.95 Å) and 5.7 V–O (1.96 Å) bonds per nm², for the two new faces together.", "The slab is bare and stoichiometric. A learned potential (PET-OMat) chose its cut and starting positions, from which r²SCAN+U relaxed it, with its middle held. A reconstruction may have been missed.", "The remaining notes are on the crystal's structure and ground state.", "r²SCAN+U can choose the wrong magnetic order, or give one to a crystal that really has none.", "A U can give moments to a compound with one d electron that really has none, as it does the metal SrVO₃, and VO₂, whose ions really pair."], "caution": "Some of these results are doubtful; see the notes after them.", "structure": {"cell": {"a": 10.226, "b": 3.829, "c": 3.694, "beta": 110.49}, "sites": [["Ti", "2a", 0, 0, 0], ["V", "2a", 0.263, 0, 0.7097], ["O", "2a", 0.0526, 0, 0.5463], ["O", "2a", 0.223, 0, 0.214], ["O", "2a", 0.4612, 0, 0.9515], ["O", "2a", 0.8012, 0, 0.7953]], "relaxed_in": "r²SCAN+U (U = 1.4 eV on Ti and 1 eV on V)", "starting_structure": "a calculated one from the Materials Project", "slab": {"atoms": 54, "thickness_A": 17.2, "surface_cell": {"a": 3.69, "b": 9.58, "gamma": 89.3}}}, "values": {"surface_energy_J_per_m2": 0.76, "ionisation_energy_eV": 5.76, "electron_affinity_eV": 4.81, "ionisation_energy_hse06_eV": 6.95, "electron_affinity_hse06_eV": 4.45, "gap_at_face_eV": 0.25, "filled_surface_states_above_valence_top_eV": 0.7, "tensile_surface_stress_averaged_over_directions_N_per_m": 0.6, "outer_atoms_move_out_from_slab_middle_A": {"O": {"least": -0.1, "greatest": 0.32}, "V": -0.19, "Ti": -0.15}, "moment_within_spheres_of_topmost_atoms_μB": {"V": 0.7}, "their_moment_within_spheres_in_the_crystal_μB": {"V": 0.76}}, "ground_state": {"method": "r²SCAN+U", "program": "dft", "energy_above_hull_meV_per_atom": 28, "magnetic_order": "ferromagnetic"}, "notes_on_the_results": {"notes": ["Those differ slightly, which adds to the error of any difference between the runs, and can by itself fail a check.", "In HSE06 the crystal and the slab may have their open shells in different states, so its band edges are less sure.", "The surface stress isn't converged with thickness: a thinner slab gives 0.1 N/m.", "In the slab's middle, the orbitals that have a U started from the crystal's own filling. Near its faces they went on from a thinner slab's, which had started from that too. The free atoms were slightly shaken. Some or all of the outer V ions ended in another filling than the crystal's. The outer ions' other fillings weren't searched, and one may lie lower.", "The remaining notes are on the crystal's structure and ground state.", "Another structure of this formula, one from Alexandria in space group C2/m, lies 23 meV per atom below the crystal."]}, "run_times": {"this_property": ["The learned potential PET-OMat, first guess at the structure, which DFT may not use (6 atoms): 11 s on 4 vCPUs (AMD EPYC).", "The learned potential PET-OMat, screening and relaxations of candidate slabs, 6 runs (at most 96 atoms): from 35 s (1 face) to 3.5 min (13 faces) on 16 vCPUs, summing to 7.9 min.", "r²SCAN+U single point, 21 runs (spin-polarised): from 11 s (6 atoms, 456 k-points) to 11 min (36 atoms, 225 k-points, cell with vacuum) on 16 vCPUs, summing to 56 min.", "r²SCAN+U single point, 5 runs (6 atoms, spin-polarised): from 22 s (8×8×8 k-mesh) to 32 s (480 k-points) on 4 vCPUs (AMD EPYC), summing to 2.2 min.", "r²SCAN+U single point (36 atoms, 64 k-points, spin-polarised, cell with vacuum): 12 min on 16 vCPUs (AMD EPYC).", "r²SCAN+U single point (36 atoms, 225 k-points, spin-polarised, cell with vacuum): 21 min on 32 vCPUs (AMD EPYC).", "r²SCAN+U relaxation in a fixed cell, 12 runs (spin-polarised): from 23 s (6 atoms, 432 k-points, 6 steps) to 7.9 min (36 atoms, 70 k-points, cell with vacuum, 11 steps) on 16 vCPUs (AMD EPYC), summing to 35 min.", "HSE06 single point with band energies (6 atoms, 108 k-points, bands at 5 k-points, spin-polarised): 19 s on 16 vCPUs (AMD EPYC).", "r²SCAN+U single point with band energies, 2 runs (6 atoms, bands at 1 k-point, spin-polarised): 10 s (108 k-points) and 15 s (256 k-points) on 4 vCPUs (AMD EPYC).", "r²SCAN+U single point with band energies (54 atoms, 24 k-points, bands at 26 k-points, spin-polarised, cell with vacuum): 2.5 min on 16 vCPUs (AMD EPYC).", "HSE06 single point, 2 runs (spin-polarised, cell with vacuum): 26 min (24 atoms, 24 k-points) and 43 min (36 atoms, 10 k-points) on 16 vCPUs (AMD EPYC).", "Together these used 60 vCPU-hours.", "These runs were for 6 cuts of its faces together."]}}